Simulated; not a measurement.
{"material": "amorphous SiO₂/largely crystalline HfO₂ with an oxide layer of 75% Nb and 25% Mg", "family": "dipole layers between amorphous silica and largely crystalline hafnia", "design": {"dopant": "Mg", "codopant": "Nb", "share": 75}, "added_cations_1e14_per_cm2": {"Mg": 1.81, "Nb": 5.44}, "method": "Learned potentials made this structure. NEP89 quenched the two films, and PET-MAD relaxed them, and then, with every mass set to 25 u, melted the middle of the stack at 5000 K, held it at 3200 K for 4.5 ps, cooled it to 1400 K in 9 ps and then to 100 K, and relaxed it. r²SCAN at 500 eV (PAW, Γ point, dipole correction) then relaxed it for up to 12 steps, towards 0.12 eV/Å. Atoms tagged 0 stayed where the potentials put them, and those tagged 2 moved as one body. The undoped stacks' and crystalline oxides' values were calculated beforehand in the DFT code, with the same PAW files. A threshold shift is the vacuum step of a blank, which is the same stack with a layer of HfO₂, less this stack's.", "check_against_measurements": "This method missed its check: for six elements, differences between mean shifts were 0.32 V off, where 0.25 was allowed and predicting no change gives 0.44. That supports a large change's direction, and not its size. The other quantities are unchecked. No measured shift was compared for Nb.", "limits": "There is no silicon channel, gate metal or fixed charge, and the layer was put at the interface by hand. The potentials have no explicit long-range electrostatics. PET-MAD's energies favour large dipoles more than r²SCAN's do, so it probably exaggerates differences between layers. The slab's free faces can set its gap. The melt's height is fixed by an assumed volume for each oxide, which the added thickness mostly repeats.", "note": "This is one small glass. Its step scatters from glass to glass by 0.6 to 1.2 V, depending on the layer, so only the mean of many is a prediction. A state's shares are as the DFT code divides it among the atoms, and another division would give other shares.", "zero_of_the_shifts": "The blank only adds HfO₂ to HfO₂, which should shift nothing, yet its vacuum step lies 0.26 ± 0.05 V from that of the stack with no layer, for an unknown cause. So the zero of these shifts is unsure by about that much, and those from the blank were mostly more negative than the measured ones. This layer's mean shift is negative from the blank and positive from the stack with no layer, so the calculation doesn't show which way it moves a threshold.", "threshold_shift_of_all_cells_V": {"mean": -0.23, "standard_error": 0.07, "cells": 128, "mean_from_the_stack_with_no_layer": 0.035}, "r2SCAN": {"vacuum_step_hafnia_less_silica_eV": -0.121, "slab_gap_eV": 2.331, "highest_filled_state_shares": {"O": 0.94, "Si": 0.0, "Hf": 0.05, "Nb": 0.0, "Mg": 0.0}, "lowest_empty_state_shares": {"O": 0.31, "Si": 0.0, "Hf": 0.02, "Nb": 0.66, "Mg": 0.0}, "threshold_shift_V": -1.72, "largest_force_left_eV_per_angstrom": 0.151, "dopants": {"Mg": {"effective_coordination_number": 3.89, "oxygen_bond_angstrom": 2.009, "share_of_its_oxygens_on_Si": 0.43, "share_of_its_oxygens_on_Hf": 0.29}, "Nb": {"effective_coordination_number": 4.66, "oxygen_bond_angstrom": 1.915, "share_of_its_oxygens_on_Si": 0.19, "share_of_its_oxygens_on_Hf": 0.62}}, "Si_O_Si_bridges": 44, "oxygens_on_one_Si": 8, "O_O_bonds": 0}, "structure_from_the_learned_potentials": {"cell_angstrom": [10.5, 10.5, 30.0], "elements": "O Si O Si O O Si Si O Si O Si O O O O Si O O O O Si Si O O O Si O O O O O Si O O O O Si O O O O Si O O Si Si Si O O O Si O O Si O O O O O O Si Si O O O O O Si Si Si Si O Hf O O Hf O O O Hf Hf O O O Hf O Hf O Hf O O Hf O O O O Hf O O O O O Hf Hf O O Hf Hf O O Hf Hf O Hf O O Hf O O O O O O O O Hf O Hf O Hf O O O O O O Hf O O O Hf Hf Hf O Nb O O O O O O Mg O O Nb O Nb O O Nb O Nb O O Mg O Nb O", "tags": "0011100001111100010101111001100101010111011010111111001101100000000000111122222221121211112122221211111121212222222221211112222111221212111121111111111111111111111111111", "positions_angstrom": [[10.264, 2.8, 5.7], [2.263, 7.018, 7.244], [3.732, 6.128, 13.154], [6.816, 8.982, 12.255], [3.919, 7.714, 10.965], [3.798, 2.827, 8.489], [10.419, 5.594, 7.739], [8.931, 3.667, 6.208], [3.517, 6.931, 6.241], [2.762, 7.29, 13.945], [5.472, 1.82, 10.208], [4.159, 2.791, 10.094], [7.595, 4.764, 12.312], [4.188, 10.183, 10.877], [2.628, 7.058, 8.824], [5.298, 7.05, 8.065], [6.586, 6.3, 8.657], [8.015, 9.328, 13.247], [7.691, 7.498, 8.722], [8.963, 6.445, 10.787], [1.378, 5.684, 7.061], [8.305, 9.825, 14.764], [4.041, 8.983, 11.986], [9.032, 2.321, 10.087], [0.1, 0.407, 11.155], [4.754, 1.205, 6.548], [3.985, 2.627, 6.884], [6.791, 9.975, 10.946], [9.899, 10.271, 14.573], [5.816, 10.239, 8.518], [1.142, 0.468, 6.33], [3.285, 7.448, 15.462], [9.658, 3.0, 8.77], [1.754, 1.566, 13.407], [2.437, 2.69, 6.336], [2.567, 3.93, 12.873], [10.167, 6.987, 8.516], [7.485, 6.041, 11.345], [4.233, 4.264, 10.891], [5.349, 9.115, 12.924], [7.506, 3.908, 5.422], [1.368, 8.464, 10.781], [5.572, 0.175, 10.104], [3.308, 9.922, 7.64], [0.604, 2.93, 11.459], [5.055, 7.336, 6.478], [0.389, 9.629, 10.172], [9.065, 7.494, 9.547], [6.496, 5.651, 10.128], [8.133, 5.595, 14.883], [9.416, 8.979, 10.028], [3.282, 5.123, 11.939], [1.452, 8.335, 6.736], [1.031, 9.946, 8.736], [2.455, 7.316, 10.377], [2.99, 2.074, 10.99], [5.306, 8.948, 6.254], [2.134, 5.878, 11.076], [6.922, 7.399, 11.977], [5.923, 6.235, 5.612], [10.247, 4.506, 8.922], [1.723, 9.815, 7.315], [6.281, 4.722, 6.183], [6.855, 5.044, 7.673], [4.933, 3.802, 6.255], [8.547, 2.899, 7.591], [9.44, 5.187, 6.518], [0.447, 2.175, 8.185], [0.943, 2.064, 6.615], [4.836, 10.209, 7.212], [1.994, 2.554, 12.148], [9.872, 1.868, 11.393], [7.492, 7.65, 20.816], [2.457, 5.907, 20.263], [0.676, 6.392, 24.515], [0.671, 8.834, 24.576], [9.426, 2.446, 24.153], [2.422, 6.441, 22.556], [4.172, 6.391, 24.513], [2.423, 1.194, 22.572], [2.422, 7.687, 24.145], [5.796, 3.277, 20.603], [7.233, 0.235, 17.909], [9.422, 9.166, 22.763], [8.334, 10.209, 20.751], [5.925, 2.446, 24.154], [2.331, 3.727, 19.146], [9.543, 1.37, 20.456], [3.577, 7.632, 20.464], [2.773, 1.861, 20.591], [5.92, 6.445, 22.555], [0.138, 7.074, 16.408], [0.675, 5.029, 23.038], [2.423, 3.912, 22.756], [7.674, 8.834, 24.578], [0.674, 3.591, 24.572], [2.191, 0.609, 18.932], [9.423, 7.69, 24.146], [10.392, 4.904, 18.49], [3.712, 10.469, 20.874], [0.56, 9.721, 20.838], [4.197, 2.727, 21.577], [10.241, 4.42, 14.053], [9.22, 8.461, 20.729], [4.173, 10.281, 23.054], [0.794, 2.056, 20.896], [9.426, 6.442, 22.559], [7.214, 8.834, 17.612], [7.674, 10.282, 23.056], [5.925, 3.917, 22.759], [7.675, 1.149, 24.531], [2.424, 2.444, 24.154], [0.673, 10.281, 23.055], [9.427, 3.912, 22.754], [7.677, 5.028, 23.035], [0.677, 1.147, 24.53], [4.171, 8.832, 24.574], [6.661, 1.662, 16.606], [4.175, 1.146, 24.529], [5.395, 3.34, 16.444], [4.358, 5.144, 20.893], [4.644, 2.449, 19.117], [0.809, 5.215, 20.999], [5.924, 9.17, 22.766], [7.677, 3.591, 24.569], [5.924, 1.198, 22.572], [5.923, 7.688, 24.145], [0.236, 2.104, 16.089], [7.027, 4.841, 16.404], [7.475, 3.148, 15.027], [4.173, 5.028, 23.037], [2.422, 9.167, 22.763], [7.377, 4.984, 20.815], [9.424, 1.193, 22.573], [7.743, 3.228, 17.527], [7.672, 6.394, 24.509], [3.287, 9.016, 18.007], [2.468, 9.19, 20.001], [9.961, 2.515, 18.719], [2.7, 2.3, 17.062], [4.173, 3.589, 24.57], [8.517, 4.103, 19.108], [4.221, 4.041, 17.904], [5.921, 6.505, 20.333], [9.033, 8.287, 18.647], [8.527, 3.86, 13.711], [8.209, 5.852, 17.832], [3.428, 5.986, 18.286], [9.022, 2.154, 12.744], [1.009, 7.389, 19.307], [1.297, 6.622, 13.971], [5.311, 5.862, 16.506], [1.597, 4.724, 14.527], [7.84, 2.536, 20.327], [5.616, 8.6, 16.378], [1.056, 3.301, 17.76], [7.384, 0.566, 15.127], [10.151, 6.781, 18.065], [8.298, 8.66, 15.869], [2.865, 8.711, 13.102], [0.814, 0.877, 14.932], [4.851, 0.7, 16.698], [4.368, 7.427, 17.07], [1.516, 4.488, 16.45], [2.038, 10.322, 15.823], [9.905, 6.487, 14.711], [5.907, 4.683, 18.924], [3.174, 0.402, 17.278], [5.834, 7.636, 18.644]]}, "structure_after_r2SCAN": {"cell_angstrom": [10.5, 10.5, 30.0], "elements": "O Si O Si O O Si Si O Si O Si O O O O Si O O O O Si Si O O O Si O O O O O Si O O O O Si O O O O Si O O Si Si Si O O O Si O O Si O O O O O O Si Si O O O O O Si Si Si Si O Hf O O Hf O O O Hf Hf O O O Hf O Hf O Hf O O Hf O O O O Hf O O O O O Hf Hf O O Hf Hf O O Hf Hf O Hf O O Hf O O O O O O O O Hf O Hf O Hf O O O O O O Hf O O O Hf Hf Hf O Nb O O O O O O Mg O O Nb O Nb O O Nb O Nb O O Mg O Nb O", "tags": "0011100001111100010101111001100101010111011010111111001101100000000000111122222221121211112122221211111121212222222221211112222111221212111121111111111111111111111111111", "positions_angstrom": [[10.264, 2.8, 5.7], [2.263, 7.018, 7.244], [3.968, 6.056, 13.056], [6.982, 8.955, 12.193], [4.026, 7.745, 10.923], [3.798, 2.827, 8.489], [10.419, 5.594, 7.739], [8.931, 3.667, 6.208], [3.517, 6.931, 6.241], [3.045, 7.167, 13.944], [5.564, 1.818, 10.163], [4.243, 2.774, 10.061], [7.677, 4.762, 12.369], [4.312, 10.198, 10.935], [2.628, 7.058, 8.824], [5.298, 7.05, 8.065], [6.586, 6.3, 8.657], [8.289, 9.195, 13.074], [7.691, 7.498, 8.722], [8.992, 6.385, 10.756], [1.378, 5.684, 7.061], [8.885, 9.53, 14.545], [4.214, 8.959, 12.006], [9.093, 2.294, 10.085], [0.162, 0.363, 11.148], [4.754, 1.205, 6.548], [3.985, 2.627, 6.884], [6.909, 9.98, 10.904], [10.481, 9.852, 14.227], [5.816, 10.239, 8.518], [1.142, 0.468, 6.33], [3.723, 7.171, 15.414], [9.658, 3.0, 8.77], [2.067, 1.428, 13.316], [2.437, 2.69, 6.336], [2.68, 3.889, 12.812], [10.167, 6.987, 8.516], [7.525, 5.98, 11.346], [4.341, 4.235, 10.832], [5.544, 9.125, 12.921], [7.506, 3.908, 5.422], [1.457, 8.463, 10.798], [5.66, 0.178, 10.108], [3.308, 9.922, 7.64], [0.7, 2.846, 11.47], [5.055, 7.336, 6.478], [0.438, 9.586, 10.185], [9.068, 7.47, 9.556], [6.537, 5.608, 10.111], [8.46, 5.394, 14.994], [9.466, 8.928, 10.063], [3.404, 5.072, 11.892], [1.452, 8.335, 6.736], [1.031, 9.946, 8.736], [2.548, 7.323, 10.388], [3.07, 2.046, 10.91], [5.306, 8.948, 6.254], [2.259, 5.876, 11.072], [6.954, 7.377, 11.889], [5.923, 6.235, 5.612], [10.247, 4.506, 8.922], [1.723, 9.815, 7.315], [6.281, 4.722, 6.183], [6.855, 5.044, 7.673], [4.933, 3.802, 6.255], [8.547, 2.899, 7.591], [9.44, 5.187, 6.518], [0.447, 2.175, 8.185], [0.943, 2.064, 6.615], [4.836, 10.209, 7.212], [2.12, 2.501, 12.111], [9.944, 1.819, 11.383], [8.229, 7.12, 20.624], [3.12, 5.502, 20.192], [1.372, 5.943, 24.386], [1.367, 8.385, 24.447], [10.121, 1.997, 24.024], [3.118, 5.992, 22.427], [4.867, 5.942, 24.384], [3.119, 0.745, 22.443], [3.118, 7.238, 24.016], [6.487, 2.786, 20.515], [7.822, -0.284, 17.811], [10.118, 8.717, 22.634], [8.982, 9.73, 20.662], [6.62, 1.997, 24.025], [2.978, 3.279, 19.034], [10.292, 0.848, 20.36], [4.233, 7.24, 20.331], [3.453, 1.462, 20.49], [6.615, 5.996, 22.426], [0.715, 6.498, 16.39], [1.371, 4.579, 22.909], [3.118, 3.463, 22.628], [8.369, 8.385, 24.449], [1.369, 3.141, 24.444], [2.843, 0.229, 18.802], [10.118, 7.241, 24.017], [11.061, 4.4, 18.465], [4.38, 10.046, 20.727], [1.188, 9.432, 20.685], [4.898, 2.278, 21.501], [10.493, 4.278, 13.881], [9.916, 8.021, 20.593], [4.869, 9.831, 22.925], [1.479, 1.684, 20.785], [10.121, 5.993, 22.43], [7.845, 8.352, 17.446], [8.37, 9.833, 22.927], [6.62, 3.467, 22.63], [8.37, 0.699, 24.402], [3.119, 1.994, 24.025], [1.369, 9.831, 22.926], [10.122, 3.463, 22.626], [8.372, 4.579, 22.906], [1.372, 0.698, 24.402], [4.867, 8.383, 24.445], [7.28, 1.257, 16.607], [4.87, 0.697, 24.401], [5.987, 2.874, 16.468], [5.028, 4.698, 20.753], [5.311, 2.026, 19.037], [1.483, 4.76, 20.88], [6.62, 8.721, 22.638], [8.372, 3.142, 24.44], [6.619, 0.749, 22.443], [6.618, 7.239, 24.016], [0.788, 1.525, 16.05], [7.507, 4.427, 16.529], [7.975, 2.904, 15.076], [4.868, 4.579, 22.908], [3.118, 8.718, 22.634], [8.019, 4.48, 20.682], [10.12, 0.744, 22.444], [8.342, 2.767, 17.554], [8.367, 5.944, 24.38], [3.914, 8.616, 17.882], [3.133, 8.794, 19.867], [10.61, 1.981, 18.594], [3.358, 1.904, 16.929], [4.868, 3.14, 24.441], [9.224, 3.594, 19.096], [4.795, 3.643, 17.854], [6.605, 6.053, 20.188], [9.658, 7.875, 18.469], [8.759, 3.816, 13.692], [8.866, 5.4, 17.885], [3.959, 5.604, 18.188], [9.07, 2.089, 12.695], [1.529, 7.008, 19.36], [1.551, 6.575, 13.976], [5.712, 5.357, 16.394], [1.75, 4.671, 14.535], [8.549, 2.034, 20.271], [6.253, 8.067, 16.192], [1.67, 2.794, 17.675], [8.117, 0.281, 15.118], [10.749, 6.274, 18.063], [8.961, 8.258, 15.561], [3.086, 8.63, 13.149], [1.378, 0.438, 14.79], [5.488, 0.241, 16.592], [4.923, 7.014, 16.944], [1.927, 3.953, 16.307], [2.671, 9.941, 15.66], [10.069, 6.609, 14.814], [6.528, 4.328, 18.747], [3.795, 0.012, 17.133], [6.469, 7.2, 18.488]]}, "run_times": ["melt and quench of 2 cells with the learned potential PET-MAD, 64 runs (169 atoms): 3,470 to 7,090 s each on 4 vCPUs (AMD EPYC, Intel Xeon).", "r²SCAN relaxation, 128 runs (169 atoms): 114 to 1,054 s each on 16 vCPUs (AMD EPYC, Intel Xeon).", "HSE06 single point, 4 runs (169 atoms): 475 to 845 s each on 16 vCPUs (AMD EPYC, Intel Xeon)."]}